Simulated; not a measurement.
{"formula": "La2BiCuSe5", "space_group": "Cmc2_1", "property": "electric field gradients and quadrupole couplings", "method": {"name": "r²SCAN+rVV10", "program": "dft", "known_error": "In our tests on 74 crystals, 83 quadrupole couplings of various elements lay typically 10% from the measured ones, and within 25% four times in five, though small ones can be far off."}, "notes": ["The gradients are for atoms at rest. Vzz is the tensor's principal value of largest size. A coupling is the size of eQVzz/h, for the isotope's tabulated quadrupole moment Q (Stone, IAEA, INDC(NDS)-0833, 2021, and for Bi arXiv:2503.19488). A site's number counts its element's sites in the structure's order. The gradients are calculated with harder PAW data than usual, which can change the gradients at elements other than Bi by about a tenth.", "Spin–orbit coupling is left out, which can move the gradients at and beside Bi. In our tests it moved some heavy elements' by next to nothing, and Bi's in Bi₂Se₃ by over half.", "The remaining notes are on the crystal's structure and ground state.", "The ground state's band edges weren't searched for again with spin–orbit coupling, so its gap with that may be too wide. The ground state's two gaps alone don't show whether spin–orbit coupling has inverted the bands.", "r²SCAN+rVV10 puts Cu's and Ag's filled d levels too high, so such a compound's gap is typically 0.6 to 1.1 eV too narrow, and can close.", "With spin–orbit coupling a gap in r²SCAN+rVV10 is usually too narrow, unless the bands are inverted, so it needn't be nearer the real one than the gap without."], "caution": "Some of these results are doubtful; see the notes after them.", "values": {"sites": {"La1": {"Vzz_1e21_V_per_m2": -5.45, "asymmetry": 0.91, "isotope": "139La", "quadrupole_coupling_size_MHz": 27.2, "highest_NQR_line_MHz": 5.3}, "La2": {"Vzz_1e21_V_per_m2": 6.22, "asymmetry": 0.29, "isotope": "139La", "quadrupole_coupling_size_MHz": 31.0, "highest_NQR_line_MHz": 6.58}, "Bi": {"Vzz_1e21_V_per_m2": -1.96, "asymmetry": 0.6, "Vzz_axis": "at 29° to its shortest bond (to Se)", "isotope": "209Bi", "quadrupole_coupling_size_MHz": 20.0, "highest_NQR_line_MHz": 3.24}, "Cu": {"Vzz_1e21_V_per_m2": 4.14, "asymmetry": 0.28, "isotope": "63Cu", "quadrupole_coupling_size_MHz": 22.0, "highest_NQR_line_MHz": 11.2}, "Se1": {"Vzz_1e21_V_per_m2": 10.6, "asymmetry": 0.19}, "Se2": {"Vzz_1e21_V_per_m2": -13.1, "asymmetry": 0.11}, "Se3": {"Vzz_1e21_V_per_m2": -12.2, "asymmetry": 0.18}, "Se4": {"Vzz_1e21_V_per_m2": 10.3, "asymmetry": 0.34}, "Se5": {"Vzz_1e21_V_per_m2": 5.87, "asymmetry": 0.41}}}, "structure": {"cell": {"a": 4.146, "b": 17.677, "c": 12.364}, "sites": [["La", "4a", 0, 0.1154, 0], ["La", "4a", 0, 0.1157, 0.3782], ["Bi", "4a", 0, 0.1867, 0.6845], ["Cu", "4a", 0, 0.4971, 0.7002], ["Se", "4a", 0, 0.0353, 0.6198], ["Se", "4a", 0, 0.2943, 0.0215], ["Se", "4a", 0, 0.297, 0.3534], ["Se", "4a", 0, 0.3553, 0.6859], ["Se", "4a", 0, 0.4926, 0.3939]], "relaxed_in": "r²SCAN+rVV10", "starting_structure": "a calculated one from the Alexandria database"}, "ground_state": {"method": "r²SCAN+rVV10", "program": "dft", "energy_above_hull_meV_per_atom": 13, "magnetic_order": "none"}, "notes_on_the_results": {"notes": ["By Löwdin's projections, Bi's p orbital along the axis of Vzz holds 0.76 electrons, and the two across it 0.77 each on average. These counts move charge from anions to cations, so they compare only between sites with like neighbours, and to about 0.03 electron. In our tests an imbalance of under 0.2 electron followed the gradient poorly.", "Where the asymmetry is near 1, Vzz's sign and axis say little."]}, "run_times": {"this_property": ["r²SCAN+rVV10 single point with electric field gradients (18 atoms, 120 k-points, 800 eV cutoff): 81 s on 16 vCPUs (AMD EPYC).", "r²SCAN+rVV10 single point (18 atoms, 120 k-points): 38 s on 16 vCPUs (AMD EPYC).", "Together these used 32 vCPU-minutes."]}}